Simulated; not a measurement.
{"formula": "Na4BaPd3F12", "space_group": "Im-3", "property": "effective masses", "method": {"name": "r²SCAN without spin–orbit coupling or phonons, as the bare bands' conductivity masses, averaged over each edge's carriers at 300 K", "program": "The DFT code and BoltzTraP2 26.3.1"}, "notes": ["The distance to the next band is the least at one k-point, among the states within 0.1 eV of the edge.", "A density-of-states mass gives the effective density of states at 300 K, and can lie under the conductivity mass where a band isn't parabolic.", "The remaining notes are on the crystal's structure and ground state.", "In our tests on compounds of Rh, Ir, Pd, Pt or Au with oxygen or a halogen, the gap in r²SCAN was typically 30 to 50% narrower than HSE06's, which may itself be too wide."], "caution": "Some of these results are doubtful; see the notes after them.", "structure": {"cell": {"a": 8.165}, "sites": [["Na", "8c", 0.25, 0.25, 0.25], ["Ba", "2a", 0, 0, 0], ["Pd", "6b", 0, 0.5, 0.5], ["F", "24g", 0, 0.1582, 0.3137]], "relaxed_in": "r²SCAN", "starting_structure": "a calculated one from the Alexandria database"}, "values": {"electron_mass_mₑ": 37, "electron_density_of_states_mass_mₑ": 50, "effective_density_of_conduction_states_at_300_K_per_cm3": 8.8e+21, "conduction_bottom_at": "N", "distance_to_the_next_conduction_band_eV": 0.0, "hole_mass_mₑ": 14, "hole_density_of_states_mass_mₑ": 12, "effective_density_of_valence_states_at_300_K_per_cm3": 1e+21, "valence_top_at": "Γ", "distance_to_the_next_valence_band_eV": 0.01}, "ground_state": {"method": "r²SCAN", "program": "dft", "energy_above_hull_meV_per_atom": 12, "magnetic_order": "none"}, "notes_on_the_results": {"notes": ["The conduction band comes within 0.02 eV of its bottom at Γ too.", "The gap of these bands, 1.92 eV, is well under HSE06's with spin–orbit coupling, 3.77, so their edges may be other states than the real ones, or have other shapes."], "on_the_method": {"known_error": "We have no test on bands as narrow as its electrons' and holes', whose masses depend strongly on the functional, and whose real carriers often hop as small polarons."}}, "run_times": {"this_property": ["r²SCAN single point with band energies, 2 runs (20 atoms, 32 k-points): 11 s (bands at 18 k-points) and 11 s (bands at 1 k-point) on 4 vCPUs (Intel Xeon).", "r²SCAN single point with band energies, 3 runs (20 atoms, 32 k-points): from 19 s (bands at 101 k-points) to 52 s (bands at 320 k-points) on 16 vCPUs (Intel Xeon), summing to 2.0 min.", "BoltzTraP2, band interpolation and Boltzmann transport (20 atoms, 12 bands, 91 irreducible k-points): 5 s on 4 vCPUs (AMD EPYC).", "Together these used 34 vCPU-minutes."]}}